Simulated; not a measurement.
{"material": "amorphous Sb₁₇Se₈₃", "nominal_atomic_percent": {"Sb": 17.0, "Se": 83.0}, "how_its_cells_were_made": "A learned potential (a NEP) cooled 6 melts of about 100 atoms (starting temperature 1200 K) at 0.7 K/ps, under 0.3 GPa, and another, PET-MAD, annealed them. VASP, in r²SCAN+rVV10 without spin, then relaxed each glass's atoms and volume at 0 K. The melts were cooled under a load, which was chosen to bring six trial glasses near their measured densities. So fast a quench leaves more disorder than a real glass has, and the composition may really crystallise or unmix.", "cell": "Number 6 of 6. One cell's values scatter about the glass's.", "atoms_in_the_cell": {"Sb": 16, "Se": 81}, "structure": {"method": "A learned potential's quench, last relaxed in r²SCAN+rVV10 by our DFT code.", "cubic_cell_side_angstrom": 14.392, "positions_angstrom": {"Sb": [[11.45, 11.59, 11.87], [11.81, 0.68, 12.16], [8.99, 3.07, 2.46], [4.59, 14.1, 1.5], [12.65, 1.44, 4.85], [6.84, 0.44, 11.18], [0.78, 12.02, 11.14], [1.54, 9.14, 5.05], [8.3, 12.22, 8.15], [13.91, 1.12, 8.74], [13.48, 2.06, 1.06], [12.59, 7.84, 11.79], [12.96, 4.86, 9.4], [2.76, 1.72, 7.44], [7.71, 13.59, 3.86], [1.46, 5.4, 5.37]], "Se": [[12.77, 2.88, 13.11], [10.75, 7.42, 7.25], [11.72, 4.74, 4.07], [5.99, 12.31, 5.39], [4.0, 9.64, 11.57], [2.7, 9.1, 7.54], [13.42, 11.86, 9.25], [8.5, 12.95, 10.88], [7.82, 5.12, 7.43], [5.92, 4.51, 0.19], [13.97, 2.81, 6.59], [2.39, 4.0, 1.66], [14.34, 13.85, 5.4], [7.99, 1.09, 5.76], [3.06, 7.17, 4.33], [0.09, 6.14, 12.45], [12.49, 7.74, 2.97], [9.46, 0.35, 7.48], [9.18, 2.13, 13.79], [2.14, 5.93, 7.92], [2.73, 2.11, 13.56], [8.2, 2.67, 10.41], [10.36, 6.88, 14.34], [10.22, 10.63, 13.99], [1.34, 0.75, 0.52], [4.21, 13.94, 5.5], [4.73, 13.61, 12.28], [3.11, 12.59, 3.06], [1.46, 2.75, 9.49], [14.08, 9.21, 1.94], [14.05, 12.21, 3.72], [5.19, 2.45, 8.22], [14.36, 8.16, 9.86], [11.79, 11.8, 3.25], [8.57, 7.14, 8.26], [14.06, 7.66, 5.83], [6.18, 9.57, 8.63], [5.19, 5.95, 1.92], [1.35, 7.65, 1.28], [5.94, 8.85, 12.61], [5.94, 10.49, 2.14], [9.18, 8.66, 13.24], [0.1, 4.44, 1.59], [3.65, 3.76, 5.11], [10.18, 0.72, 2.7], [14.32, 0.08, 11.61], [4.39, 5.75, 7.91], [1.63, 7.67, 13.36], [9.9, 13.7, 0.81], [11.15, 5.87, 10.89], [10.41, 10.75, 8.31], [8.52, 3.89, 12.33], [13.75, 10.73, 12.85], [3.2, 0.9, 11.59], [12.12, 13.57, 0.02], [4.92, 5.28, 12.61], [8.85, 11.43, 5.48], [13.81, 9.74, 8.17], [8.36, 5.97, 3.86], [4.77, 8.35, 6.94], [10.78, 10.24, 4.71], [2.87, 12.51, 6.8], [2.58, 2.46, 3.43], [6.48, 12.32, 0.8], [11.62, 5.28, 7.14], [6.08, 0.35, 8.64], [11.25, 4.28, 1.76], [2.54, 13.8, 8.76], [2.59, 11.45, 1.03], [6.38, 6.79, 11.56], [11.83, 2.49, 9.64], [10.39, 8.03, 2.03], [6.01, 1.17, 3.18], [11.6, 14.06, 6.51], [4.84, 11.01, 9.82], [10.01, 3.2, 4.94], [10.24, 9.73, 10.43], [3.96, 9.52, 1.28], [7.0, 7.34, 2.5], [6.63, 5.41, 5.42], [7.06, 1.06, 13.75]]}}, "density": {"method": "The volume that VASP's r²SCAN+rVV10 gave after the learned potential's quench.", "known_error": "It was about 4% under the measured density in 32 chalcogenide glasses and films.", "g_per_cm3": 4.65}, "thermal_conductivity": {"method": "Calculated by the harmonic theory of Allen and Feldman, in r²SCAN+rVV10 without spin, by our plane-wave PAW DFT code. That relaxed the cell's atoms again at its volume, to 0.003 eV/Å, and found its force constants by perturbation theory, at 300 eV and Γ. They were interpolated to 4×4×4 wavevectors, with the long-ranged forces of the Born charges. A mode's diffusivity sums its couplings to the others by the heat flux, and we gave that sum's delta function a Gaussian's standard deviation of 0.35 meV, which is four spacings of the lower half of the modes. The modes have Bose–Einstein statistics, and the structure is frozen at every temperature. Anharmonicity, the long free paths of sound waves, any electrons' heat and a film's interfaces are left out.", "known_error": "It usually reads low, and it failed its check on changes. For about 35 chalcogenide glasses and films at room temperature, it gave a median of about 0.75 of the measured value, and 0.6 to 1.15 for eight in ten. Most bulk selenides read about 0.7, as did Ge₂Sb₂Te₅, the best-measured film, while one laboratory's films and two Te-rich glasses mostly read high. It followed the changes among bulk Ge–Ga–Se glasses, but among like tellurides it did worse than assuming none. Other temperatures are unchecked, and many such glasses soften or crystallise below 600 K.", "at_300_k_w_per_m_k": 0.129, "along_x_y_and_z_at_300_k_w_per_m_k": [0.127, 0.121, 0.14], "by_temperature_w_per_m_k": {"100 K": 0.119, "150 K": 0.125, "200 K": 0.128, "250 K": 0.129, "300 K": 0.129, "400 K": 0.13, "500 K": 0.13, "600 K": 0.131}}, "run_times": ["r²SCAN+rVV10 relaxation, perturbation theory with a field and Allen–Feldman sums in our DFT code (97 atoms): 1,144 s on 16 vCPUs (AMD EPYC)."]}